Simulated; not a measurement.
{"material": "amorphous Si₇₃B₂₇ oxynitride with 73% N", "nominal_atomic_percent": {"B": 11.41, "N": 42.15, "O": 15.59, "Si": 30.85}, "how_its_cells_were_made": "The learned potential PET-MAD-S 1.6 cooled 6 melts of about 98 atoms (starting temperature 3800 to 4500 K) at 110 to 120 K/ps, with its pressure corrected to DFT's, to 45% of their starting temperature, and then to 300 K in a few ps. VASP, in r²SCAN+rVV10 without spin, then relaxed each glass's atoms and volume at 0 K. Springs kept the hot anions from pairing. So fast a quench leaves more disorder than a real glass has, and the composition may really crystallise or unmix.", "cell": "Number 3 of 6. One cell's values scatter about the glass's.", "atoms_in_the_cell": {"B": 11, "N": 41, "O": 15, "Si": 30}, "structure": {"method": "A learned potential's quench, last relaxed in r²SCAN+rVV10 by our DFT code.", "cubic_cell_side_angstrom": 10.256, "positions_angstrom": {"B": [[8.01, 5.3, 2.2], [0.04, 6.71, 2.62], [2.4, 1.84, 0.4], [5.3, 3.26, 1.1], [4.13, 6.44, 3.29], [3.03, 9.54, 4.41], [1.09, 3.05, 4.05], [2.95, 0.82, 7.72], [1.11, 3.71, 9.17], [3.72, 5.57, 10.07], [9.59, 5.52, 8.84]], "N": [[1.63, 5.91, 6.43], [3.71, 1.12, 0.65], [8.0, 7.66, 6.13], [5.13, 3.09, 9.93], [0.07, 8.96, 7.55], [1.24, 1.35, 1.07], [1.57, 7.01, 9.06], [4.03, 1.69, 8.2], [3.02, 9.63, 7.73], [0.91, 6.99, 1.48], [0.25, 4.73, 9.73], [8.11, 0.13, 6.4], [6.49, 0.63, 10.08], [3.69, 5.02, 8.66], [5.44, 3.44, 4.19], [9.26, 9.53, 4.14], [2.37, 2.87, 3.37], [0.61, 6.98, 3.97], [0.27, 9.19, 0.02], [1.71, 9.34, 5.18], [9.2, 6.79, 9.49], [9.62, 1.11, 8.85], [5.14, 9.07, 2.01], [8.85, 0.88, 1.54], [9.31, 5.32, 7.41], [7.85, 1.78, 4.1], [0.34, 1.79, 3.73], [0.98, 3.52, 7.75], [6.61, 6.4, 7.79], [3.11, 0.32, 3.29], [2.23, 2.93, 9.75], [8.96, 6.4, 2.23], [5.02, 8.74, 9.6], [0.76, 4.24, 4.86], [7.78, 9.0, 8.64], [4.06, 8.71, 4.69], [1.62, 1.07, 7.12], [3.29, 5.41, 3.97], [6.42, 2.53, 1.75], [3.96, 7.12, 7.44], [0.93, 9.55, 2.62]], "O": [[7.33, 4.93, 5.59], [4.43, 3.94, 1.89], [5.44, 6.79, 3.63], [9.42, 2.35, 6.42], [7.36, 8.19, 0.77], [2.65, 5.28, 0.57], [4.7, 6.44, 0.07], [6.72, 9.14, 4.23], [4.96, 4.56, 6.63], [7.33, 5.46, 0.97], [2.9, 8.88, 0.87], [6.75, 2.58, 6.44], [3.64, 6.99, 2.16], [7.89, 4.28, 3.06], [5.69, 9.02, 7.06]], "Si": [[6.08, 3.88, 5.71], [5.35, 8.47, 3.71], [8.01, 9.1, 5.18], [4.38, 8.68, 7.97], [9.2, 0.88, 3.37], [1.53, 9.62, 6.81], [1.28, 8.64, 1.3], [3.82, 10.14, 1.84], [1.24, 5.97, 0.19], [10.15, 0.61, 0.27], [7.35, 1.38, 1.02], [0.14, 8.04, 9.01], [0.44, 4.62, 6.55], [4.37, 7.89, 0.92], [6.96, 8.09, 7.44], [6.89, 3.01, 3.33], [1.71, 5.75, 4.66], [4.94, 1.37, 9.7], [7.91, 6.01, 6.64], [8.93, 10.01, 7.87], [0.29, 1.98, 7.57], [1.66, 1.17, 2.83], [8.25, 6.82, 0.67], [2.49, 6.38, 7.77], [6.65, 9.16, 9.91], [0.55, 8.76, 4.07], [5.01, 5.81, 7.66], [3.71, 3.27, 8.93], [8.0, 1.73, 5.84], [3.81, 3.83, 3.43]]}}, "density": {"method": "The volume that VASP's r²SCAN+rVV10 gave after the learned potential's quench.", "known_error": "It was 4% from the measured density (root mean square) in 45 oxide glasses and dense films.", "g_per_cm3": 2.73}, "thermal_conductivity": {"method": "Calculated by the harmonic theory of Allen and Feldman, in r²SCAN+rVV10 without spin, by our plane-wave PAW DFT code. That relaxed the cell's atoms again at its volume, to 0.003 eV/Å, and found its force constants by perturbation theory, at 500 eV and Γ. They were interpolated to 4×4×4 wavevectors, with the long-ranged forces of the Born charges. A mode's diffusivity sums its couplings to the others by the heat flux, and we gave that sum's delta function a Gaussian's standard deviation of 2.1 meV, which is four spacings of the lower half of the modes. The modes have Bose–Einstein statistics, and the structure is frozen at every temperature. Anharmonicity, the long free paths of sound waves, any electrons' heat and a film's interfaces are left out.", "known_error": "It usually reads low, and it failed its check on films. For about 55 bulk oxide glasses at room temperature, it gave a median 0.8 of the measured value, and 0.65 to 1.1 for eight in ten. About a quarter of those were measured as diffusivities, which we multiplied by our own heat capacities. For 19 oxide and nitride films the median was 0.8 too, but that range was 0.5 to 1.6, and it predicted the changes between one laboratory's films no better than assuming none. In–Zn and In–Ga–Zn oxides read 0.45 to 0.75, and no oxide of Hf or Zr could be checked. Other temperatures are nearly unchecked, and the cold values can be much lower still, as Si₃N₄'s was at 100 K.", "cautions": ["Some of these results are doubtful; see the notes after them."], "at_300_k_w_per_m_k": 1.12, "along_x_y_and_z_at_300_k_w_per_m_k": [1.14, 1.14, 1.07], "by_temperature_w_per_m_k": {"100 K": 0.405, "150 K": 0.65, "200 K": 0.847, "250 K": 1.0, "300 K": 1.12, "400 K": 1.28, "500 K": 1.39, "600 K": 1.45}, "notes_on_the_results": {"cautions": ["In this cell, halving or doubling the Gaussian changes the value at 100 K by 13%."]}}, "dielectric_response": {"method": "Perturbation theory in r²SCAN+rVV10 by our DFT code, on a shifted 2×2×2 mesh, with the ions' part from the harmonic modes at Γ. One soft mode can dominate that part in a cell.", "known_error": "These weren't themselves checked against measurements. In 356 oxide cells both constants were a median 2% above those of a method in VASP, whose static constant erred by about 25% against measured oxides. That one was 1.6 to 1.8 times too high for five of nine films with much La or Zr, and only 0.4 to 0.6 of the four highest measured constants, those of Nb₂O₅, SrTa₂O₆, LaLuO₃ and a bismuth borate.", "electronic_dielectric_constant": 3.55, "static_dielectric_constant": 6.81, "mean_born_charges_e": {"B": 2.09, "N": -2.26, "O": -1.88, "Si": 3.26}}, "run_times": ["r²SCAN+rVV10 relaxation, perturbation theory with a field and Allen–Feldman sums in our DFT code (97 atoms): 373 s on 16 vCPUs (AMD EPYC)."]}